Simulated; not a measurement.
{"property": "XPS core-level shifts at a defect", "host": "monoclinic ZrO₂", "formula": "ZrO2", "space_group": "P2_1/c", "defect": "F on a site of O next to Mg on a site of Zr", "symbol": "F_O–Mg_Zr(-1)", "charge": -1, "series": ["Core-level shifts of F in monoclinic ZrO₂", "Core-level shifts of Mg in monoclinic ZrO₂", "Core-level shifts of the host's atoms around a guest on a site of O next to Mg on a site of Zr in monoclinic ZrO₂"], "method": "Every value is calculated by DFT, and not measured, in the plane-wave PAW program VASP 6.6.1. The cell has 144 sites, on a lattice from r²SCAN in our DFT code, with one mean-value k-point, a cutoff of 410 eV and the PAW files F, Mg_GW, O and Zr_sv. The start is the lowest state of this charge in an earlier search of many sites, shapes and spins, in r²SCAN and HSE06. Its relaxation is in the meta-GGA r²SCAN, as a closed shell. That state's bonds, charges and core levels are used to choose at most three atoms, within 5.5 Å of the defect. On that structure, r²SCAN, the screened hybrid HSE06 and the GGA PBEsol give each one's binding energy as the difference of two total energies (ΔSCF), without and with a whole core hole. Its electron leaves the cell, the valence electrons relax, and the atoms and the other core electrons are held. The hole has no spin, and there is no spin–orbit coupling. Such an energy holds a constant of the PAW file, so only its shift is given, from a reference in the same supercell. Our own code aligns each cell with the perfect one by its far atoms' core levels, and takes out the potential of a charged defect's images, as Kumagai and Oba's point charges (Phys. Rev. B 89, 195205) in the crystal's calculated static permittivity. Bader charges are from critic2, with the smooth valence density summed in the whole density's basins, so they can differ from all-electron ones. The warm-ups start from neutral atoms' density, which in a charged cell draws a harmless warning from VASP's mixer (BRMIX).", "definitions": "A positive shift is to a higher binding energy. It's that between two peaks of one sample, with one Fermi level, in the limit of few defects. A defect that moves the Fermi level also moves all the peaks together, which isn't counted. A charged defect's own potential is counted, with no screening by free carriers or by a nearby defect of the other sign. The initial-state part is from the Kohn–Sham core level in the ground state, and the screening part is the rest, which is negative where the electrons screen the hole better than at the reference. The final state is the one that an SCF with a closed shell reached, and there are no satellites, widths or intensities. Few atoms lie beside a dilute defect, so a shift doesn't show that its peak could be seen. A small v is a vacancy.", "lab_check": "This method missed its lab check, whose mark was a mean miss of 25%. On 36 shifts of a host's atom with one or two known bonds changed, r²SCAN's mean miss was 0.63 eV, or 56% of the measured shifts' mean size (59% in HSE06 and 52% in PBEsol). Of the 34 that were measured at 0.3 eV or more, it gave 33 the right sign and 1 almost no shift, but it gave the smaller shift of Si–H in silicon the wrong sign. All are lines of O, C, Si, Ge or As, so no metal's line was checked, and none was measured at a lone defect in a bulk crystal. They are of the same bond at a surface, at an interface or in a film, where its strain, screening and charge differ. Our shift was too large in 13 of the 14 where our defect was charged (mostly O–H), and too small in 15 of the 22 where it was neutral. On 6 shifts between two forms of a guest, mostly in heavily doped or implanted samples, r²SCAN's mean miss was 2.55 eV (89%), with every sign right. Most of that miss is from two shifts in SiO₂ between forms of opposite charge, which it made about 2.5 times too large.", "known_error": "In our tests in r²SCAN, a cell about twice as large moved 35 shifts at 16 charged defects by a mean 0.02 eV (1.5% of their mean size) and at most 0.08, and 12 shifts at 6 neutral ones by a mean 0.04 eV (6%) and at most 0.15, at a deep defect in silicon. A cutoff of 600 eV with harder PAW files for the light elements moved 20 shifts by a mean 0.01 eV (0.7%). Like atoms' core levels in the perfect cells differ by up to 0.04 eV, and mostly by under 0.01, so a shift of under 0.1 eV means little. Searching 61 defects again, with three times the random moves, found a lower state at 7 of their 183 stable charges (4%).", "notes": ["In our test on one pair of gas molecules, the frozen core of this PAW file for Mg made the Mg 2p shift 13% larger than all-electron ΔSCF's in PySCF."], "lines": [{"line": "F 1s", "atom": "F1", "which": "the defect's own F", "neighbours_in_r²SCAN": "1 Mg at 2.17 Å, 2 Zr at 2.17 to 2.26 Å and 4 O at 2.57 to 2.78 Å", "Bader_charge_in_r²SCAN_e": -0.82, "against": "the line of F_O(+1) in the same crystal", "shift_eV": {"r²SCAN": -0.92, "HSE06": -0.98, "PBEsol": -0.88}, "agreement_between_methods": "The three methods agree on the sign. They span 0.10 eV, or 11% of their mean size.", "parts_in_r²SCAN_eV": {"initial_state": -0.97, "screening": 0.05}, "alignment_and_images_included_in_r²SCAN_eV": -0.42, "reference_sites_in_r²SCAN": [{"neighbours": "3 Zr at 2.17 to 2.30 Å and 6 O at 2.50 to 2.80 Å", "Bader_charge_e": -0.8}]}, {"line": "Mg 2p", "atom": "Mg2", "which": "the defect's own Mg", "neighbours_in_r²SCAN": "6 O at 2.02 to 2.51 Å and 1 F at 2.17 Å", "Bader_charge_in_r²SCAN_e": 1.72, "against": "the line of Mg_Zr(-2) in the same crystal", "shift_eV": {"r²SCAN": 0.39, "HSE06": 0.42, "PBEsol": 0.38}, "agreement_between_methods": "The three methods agree on the sign. They span 0.04 eV, or 10% of their mean size.", "parts_in_r²SCAN_eV": {"initial_state": 0.35, "screening": 0.04}, "alignment_and_images_included_in_r²SCAN_eV": 0.16, "reference_sites_in_r²SCAN": [{"neighbours": "7 O at 2.02 to 2.52 Å", "Bader_charge_e": 1.71}]}, {"line": "O 1s", "atom": "O3", "which": "the O whose bonds the defect changes most, or one of several such, which is on or near a site of its own, 2.0 Å from the nearest part of the defect", "neighbours_in_r²SCAN": "2 Zr at 1.98 to 2.10 Å and 1 Mg at 2.02 Å", "Bader_charge_in_r²SCAN_e": -1.32, "against": "the line of O on the same kind of site in the perfect crystal", "shift_eV": {"r²SCAN": -0.59, "HSE06": -0.63, "PBEsol": -0.58}, "shift_from_the_mean_line_of_all_its_sites_eV": {"r²SCAN": -0.81, "HSE06": -0.88, "PBEsol": -0.8}, "agreement_between_methods": "The three methods agree on the sign. They span 0.05 eV, or 8% of their mean size.", "parts_in_r²SCAN_eV": {"initial_state": -0.68, "screening": 0.09}, "alignment_and_images_included_in_r²SCAN_eV": -0.26, "reference_sites_in_r²SCAN": [{"share": 0.5, "neighbours": "4 Zr at 2.15 to 2.27 Å", "Bader_charge_e": -1.36, "shift_from_the_mean_eV": 0.22}, {"is_this_atom's": true, "share": 0.5, "neighbours": "3 Zr at 2.05 to 2.16 Å", "Bader_charge_e": -1.3, "shift_from_the_mean_eV": -0.22}]}], "structure_in_r²SCAN": {"shape": "One F lies on a 3-fold site of O, with 1 Mg at 2.17 Å, 2 Zr at 2.17 to 2.26 Å and 4 O at 2.57 to 2.78 Å. One Mg lies on a 7-fold site of Zr, with 6 O at 2.02 to 2.51 Å and 1 F at 2.17 Å. Those two atoms are 2.17 Å apart. The site of O that holds F is of kind 2 of 2, which has 3 Zr at 2.05 to 2.16 Å in the perfect crystal.", "largest_force_eV_per_Å": 0.03, "triplet_above_the_closed_shell_at_this_structure_and_k_point_eV": 4.26, "nearest_and_most_shifted_atoms": {"columns": "atom, x, y and z (Å from the defect's middle), Bader charge (e), and initial-state shift (eV; F 1s, Mg 2p, O 1s and Zr 3d) from its own site in the perfect crystal, or for one of the defect's own atoms from its reference", "rows": ["F1 -0.603 -0.804 0.413 -0.82 -0.97", "Mg2 0.603 0.804 -0.413 +1.72 +0.35", "O3 -1.158 1.771 -0.591 -1.32 -0.68", "O4 -0.199 -0.055 -2.187 -1.32 -0.60", "O5 1.723 2.253 -1.530 -1.37 -0.44", "O6 1.286 2.142 1.133 -1.38 -0.59", "Zr7 -2.391 -1.998 0.127 +2.66 +0.11", "O8 2.199 -0.458 -1.286 -1.38 -0.66", "Zr9 0.212 -1.533 2.394 +2.66 -0.06", "O10 1.733 -0.476 1.430 -1.34 -0.51", "O11 -1.540 -2.615 1.997 -1.31 -0.08", "O12 -1.029 -0.037 3.055 -1.30 -0.11", "O13 -1.117 -3.417 -0.594 -1.30 -0.04", "O14 -2.997 -0.494 -1.253 -1.36 -0.08", "O15 -3.405 -0.414 1.366 -1.36 -0.08", "O16 1.232 -3.081 1.124 -1.36 -0.14", "Zr17 1.011 -1.480 -2.877 +2.64 -0.35", "Zr18 -2.297 3.227 0.128 +2.64 -0.38"]}, "references": {"F_O(+1)": "One F lies on a 3-fold site of O, with 3 Zr at 2.17 to 2.30 Å and 6 O at 2.50 to 2.80 Å. The site of O that holds F is of kind 2 of 2, which has 3 Zr at 2.05 to 2.16 Å in the perfect crystal.", "Mg_Zr(-2)": "One Mg lies on a 7-fold site of Zr, with 7 O at 2.02 to 2.52 Å."}, "primitive_cell_Å": ["5.1534 0.0000 -0.0098", "0.0000 5.2249 0.0000", "-0.8617 0.0000 5.2606"], "supercell_matrix": [[-1, -2, -1], [1, -2, 1], [-2, 1, 1]], "nearest_image_Å": 12.5}, "run_times": ["r²SCAN relaxation in VASP, with core levels and a triplet's single point, 3 runs (144 atoms): 619 to 848 s each on 16 vCPUs (AMD EPYC).", "r²SCAN relaxation of the perfect cell in VASP, with core levels and Bader charges (144 atoms): 405 s on 16 vCPUs (AMD EPYC).", "r²SCAN single point in VASP, and its Bader charges in critic2, 4 runs (144 atoms): 195 to 330 s each on 16 vCPUs (AMD EPYC, Intel Xeon).", "r²SCAN single points without a core hole and with each, in VASP, from a semilocal warm-up, 4 runs (144 atoms): 260 to 743 s each on 16 vCPUs (AMD EPYC).", "HSE06 single point without a core hole, in VASP, from a semilocal warm-up, 4 runs (144 atoms): 838 to 1,397 s each on 16 vCPUs (AMD EPYC).", "HSE06 single point with a core hole, in VASP, from a semilocal warm-up, 7 runs (144 atoms): 759 to 1,462 s each on 16 vCPUs (AMD EPYC, Intel Xeon).", "PBEsol single points without a core hole and with each, in VASP, from a semilocal warm-up, 4 runs (144 atoms): 213 to 523 s each on 16 vCPUs (AMD EPYC, Intel Xeon).", "PBEsol single point without a core hole, in VASP, from a semilocal warm-up (144 atoms): 140 s on 16 vCPUs (AMD EPYC)."]}